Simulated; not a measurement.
{"formula": "SrGaAlTe4", "space_group": "P4/nbm", "property": "surface energy and band edges", "of": {"face": "(2 1 0)", "termination": "Te, with Sr (out of SrGaAl) at 0.08 Å, Te at 1.29 Å, Te at 1.85 Å, GaAl (out of SrGaAl) at 1.93 Å and Te at 2.57 Å beneath it as cut"}, "method": {"name": "r²SCAN+rVV10 on a slab, with HSE06 for the band edges that are marked so", "program": "dft", "known_error": "In our tests on ten faces, ionisation energies were on average 0.4 eV off in HSE06 and 0.8 in r²SCAN, and up to 1.1 and 1.7 too low (MgO), and seven faces' affinities 0.3 and 0.4 eV off on average, and up to 0.9 and 1.2; the surface energy is untested."}, "notes": ["The cut isn't flat, but goes round some atoms.", "The cut breaks 9.7 Sr–Te (3.49 Å) bonds per nm², for the two new faces together.", "The slab is bare and stoichiometric. A learned potential (PET-OMat) chose its cut and starting positions, from which r²SCAN+rVV10 relaxed it, with its middle held. A reconstruction may have been missed.", "The remaining notes are on the crystal's structure and ground state.", "Without spin–orbit coupling, a narrow gap in r²SCAN+rVV10 of a compound of Sb, Te, Hg or Tl can be too wide as well as too narrow.", "With spin–orbit coupling a gap in r²SCAN+rVV10 is usually too narrow, so it needn't be nearer the real one than the gap without."], "values": {"surface_energy_J_per_m2": 0.44, "ionisation_energy_eV": 4.61, "electron_affinity_eV": 3.42, "ionisation_energy_hse06_eV": 4.78, "electron_affinity_hse06_eV": 3.23, "gap_at_face_eV": 1.19, "tensile_surface_stress_averaged_over_directions_N_per_m": 0.2, "outer_atoms_move_out_from_slab_middle_A": {"Te": 0.07}}, "structure": {"origin_choice": 2, "cell": {"a": 8.263, "c": 6.711}, "sites": [["Sr", "2a", 0.25, 0.25, 0], ["Ga", "2c", 0.75, 0.25, 0], ["Al", "2d", 0.75, 0.25, 0.5], ["Te", "8m", 0.076, 0.924, 0.2503]], "relaxed_in": "r²SCAN+rVV10", "starting_structure": "a calculated one, made by putting other elements into a structure from the Materials Project or the Crystallography Open Database and relaxing it with the learned potential PET-OMat", "slab": {"atoms": 70, "thickness_A": 18.5, "surface_cell": {"a": 6.71, "b": 18.48, "gamma": 90.0}}}, "ground_state": {"method": "r²SCAN+rVV10", "program": "dft", "energy_above_hull_meV_per_atom": 1, "magnetic_order": "none"}, "notes_on_the_results": {"notes": ["The values leave out spin–orbit coupling, which takes the crystal's gap from 1.19 to 1.00 eV, and can move both band edges.", "Another cut of this face gives 0.5 J/m²."]}, "run_times": {"this_property": ["The learned potential PET-OMat, first guess at the structure, which DFT may not use (14 atoms): 12 s on 4 vCPUs (AMD EPYC).", "The learned potential PET-OMat, screening and relaxations of candidate slabs, 3 runs (at most 128 atoms): from 62 s (1 face) to 4.8 min (12 faces) on 16 vCPUs, summing to 7.0 min.", "r²SCAN+rVV10 relaxation in a fixed cell (28 atoms, 6 k-points, cell with vacuum, 4 steps): 36 s on 4 vCPUs (AMD EPYC 9R45).", "r²SCAN+rVV10 relaxation in a fixed cell, 6 runs (cell with vacuum): from 35 s (42 atoms, 6 k-points, 4 steps) to 5.4 min (70 atoms, 8 k-points, 7 steps) on 16 vCPUs (Intel Xeon), summing to 12 min.", "r²SCAN+rVV10 relaxation in a fixed cell (56 atoms, 4 k-points, cell with vacuum, 6 steps): 6 s on one H100 GPU.", "r²SCAN+rVV10 single point, 6 runs: from 8 s (14 atoms, 3×3×3 k-mesh) to 2.1 min (28 atoms, 9 k-points, cell with vacuum) on 4 vCPUs, summing to 4.4 min.", "r²SCAN+rVV10 single point, 10 runs (cell with vacuum): from 23 s (56 atoms, 2 k-points) to 2.0 min (70 atoms, 6 k-points) on 16 vCPUs (Intel Xeon), summing to 9.7 min.", "r²SCAN+rVV10 single point with band energies, 4 runs (cell with vacuum): from 96 s (42 atoms, 9 k-points, bands at 20 k-points) to 4.8 min (70 atoms, 10 k-points, bands at 11 k-points) on 16 vCPUs (Intel Xeon), summing to 13 min.", "r²SCAN+rVV10 single point with band energies, 2 runs (14 atoms, bands at 1 k-point): 12 s (3×3×3 k-mesh) and 15 s (36 k-points) on 4 vCPUs (Intel Xeon).", "HSE06 single point with band energies (14 atoms, 36 k-points, bands at 1 k-point): 30 s on 16 vCPUs (Intel Xeon).", "HSE06 single point, 4 runs (cell with vacuum): from 63 s (28 atoms, 4 k-points) to 4.0 min (42 atoms, 3 k-points) on 16 vCPUs (Intel Xeon), summing to 9.9 min.", "Together these used 14 vCPU-hours and 6 s of an H100.", "These runs were for 4 cuts of its faces together."]}}